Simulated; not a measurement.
{"formula": "Sr2Ag2NiO2Se2", "space_group": "I4/mmm", "property": "magnetic ground state among collinear orders", "method": {"name": "r²SCAN", "program": "dft", "known_error": "On insulators without a U in our tests, it told rightly whether a magnet has a net moment or is an antiferromagnet in 124 of 135, missed measured ordered moments by 0.4 μB on average, and gave an order to 9 of 22 that really have none."}, "notes": ["The moments are spins alone, and a site's is that within a sphere whose radius is about 0.4 of its atom's shortest bond."], "caution": "Some of these results are doubtful; see the notes after them.", "structure": {"cell": {"a": 4.102, "c": 19.354}, "sites": [["Ag", "4d", 0, 0.5, 0.25], ["Sr", "4e", 0, 0, 0.4187], ["Ni", "2a", 0, 0, 0], ["O", "4c", 0, 0.5, 0], ["Se", "4e", 0, 0, 0.1537]], "relaxed_in": "r²SCAN", "starting_structure": "a calculated one from the Open Quantum Materials Database"}, "values": {"magnetic_order": "antiferromagnetic", "kind_of_order_is_decided_in_this_method": true, "net_moment_μB_per_formula_unit": 0.0, "site_moments_μB": {"Ni": [1.52, -1.52]}, "list_of_orders": [{"order": "the ground state's order (spins opposed in all of the Ni–Ni pairs at 4.08 Å and half at 10.18 Å)", "energy_meV_per_magnetic_atom": -95}, {"order": "spins opposed in 3/4 of the Ni–Ni pairs at 4.08 Å and half at 10.18 Å", "energy_meV_per_magnetic_atom": -69}, {"order": "spins opposed in half of the Ni–Ni pairs at 4.08 Å and half at 10.18 Å", "energy_meV_per_magnetic_atom": -38}, {"order": "parallel spins", "energy_meV_per_magnetic_atom": 0}]}, "ground_state": {"method": "r²SCAN", "program": "dft", "energy_above_hull_meV_per_atom": 22}, "notes_on_the_results": {"notes": ["By their coarse meshes of k-points, the list's energies can be several meV off.", "Spins are opposed in all of the Ni–Ni pairs at 4.10 Å and in none at 5.80 Å. The spins form alternating (110) layers, 2.9 Å apart. The pairs that O bridges at over 140° are Ni–O–Ni at 4.10 Å (180°), all opposed.", "This is the lowest state found from six collinear starts. The list's distances and energies, per Ni, are from rougher runs with fewer k-points, on the structure relaxed from parallel spins. With the two compared states relaxed and with the full k-points, this state lies 101 meV per Ni below parallel spins. The list leaves out further states, from +347 up. In the list, the state at 0 is a metal.", "Without a U, the gap in r²SCAN of a compound with moments on an open d shell can be several times too narrow."]}}